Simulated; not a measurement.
{"step": "SiI* + H* → HI* + Si*", "face": "Cu(111)", "about": "Part of a network of reactions for the thermal atomic layer deposition of Cu on itself. The slab was cut from the crystal at rev-vdW-DF2's lattice (a = 3.608 Å), and is 6.2 Å thick, with its lowest 50% of atoms held. In rev-vdW-DF2's tests of this slab with Cl, CO and an adatom, a finer k-mesh than the energies' moved an energy of adsorption by up to 0.02 eV (1.4%), a wider cell (where the site was the same) by 0.03 eV (2.2%), and more held layers by 0.04 eV (3.0%), where the percentages are of those energies' mean size.", "method": "Plane-wave PAW DFT in our DFT code. rev-vdW-DF2 made the structures and vibrations, from starts that learned potentials proposed, and r²SCAN+rVV10, optB88-vdW and RPBE are single points on those structures. optB88-vdW is close kin to rev-vdW-DF2, so their agreement shows little, and RPBE has no dispersion, so it binds large fragments too weakly. A star marks what is adsorbed. Each fragment is alone in its cell on a clean face, where a film that grows is crowded and rough. Energies are electronic, with no zero-point energy unless they say so. The slab is Cu64, with its lowest 32 atoms held, in a cell of 0.90 nm² by 22.5 Å, with a dipole correction. Its k-mesh is 2×2 shifted for structures and 4×4 shifted for energies, which are extrapolated from a Gaussian smearing of 0.2 eV. Each energy had a search for lower electronic states. rev-vdW-DF2's also tested for a magnet, and the other methods have spin only where it found one. Reactants and products are each at their lowest found, and apart, from runs that aren't among those timed here.", "search": "The learned potential PET-MAD began 36 scans and 80 guesses with the bonds half made, and refined the lowest.", "known_errors": ["Against 9 binding energies of H, O and small molecules on Ru, Rh and Ir, derived from measurements, the mean absolute error was 0.33 eV (29% of the mean size) in rev-vdW-DF2, 0.49 (43%) in r²SCAN+rVV10, 0.33 (29%) in optB88-vdW and 0.29 (25%) in RPBE. In rev-vdW-DF2, all of them were too strong. RPBE's error is mostly that of NH₃ and two alkanes, which it binds too weakly or not at all. In rev-vdW-DF2, 7 differences between them of over 0.2 eV (0.61 on average) were 25% off, and 100% had the right sign. So rev-vdW-DF2 missed our pass mark (0.2 eV and 25%, with differences under 50% off and 85% right in sign). Trends between faces are barely tested. No measured case had a halogen, a precursor or a large ligand, or was on Mo or a compound.", "A random 162 steps were searched again on PET-MAD alone, about three times as hard and from another seed. In rev-vdW-DF2 its top was over 0.1 eV lower (about 14% of a typical barrier) in 24, and that much higher in 11. Only 10 of the lower ones were converged saddles that lead to the products, and those were at most 0.5 eV lower.", "As a test of the program alone, VASP made r²SCAN+rVV10 single points on the same structures for 1099 steps of smaller fragments without spin. Its barriers differed from our DFT code's by a mean 0.004 eV (0.6% of their mean size), and by at most 0.03."], "outcome": "Its barrier is unknown, which doesn't show that the step is slow. The search with the potential found no path from these reactants to these products.", "reaction_energy_eV": {"rev-vdW-DF2": 1.31, "r²SCAN+rVV10": 1.51, "optB88-vdW": 1.27, "RPBE": 1.54, "range": "0.27 eV, 19% of their mean size (0.24 eV without RPBE)", "signs": "agree"}, "run_times": ["a search for a fragment's poses with the learned potential PET-MAD (66 atoms): 123 s on 16 vCPUs (AMD EPYC).", "a search for a step's saddles with the learned potential PET-MAD (67 atoms): 1,536 s on 16 vCPUs (Intel Xeon)."]}